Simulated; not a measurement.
{"conductor": "NiAl (CsCl type)", "boundary": "Σ3 (55-1)/(117)[1-10] asymmetric tilt boundary", "disorientation_deg": 60.0, "series": ["The resistance of grain boundaries in NiAl (CsCl type): the misorientation of the (111) twin, on other planes through [1-10]", "The resistance of the Σ3 (55-1)/(117)[1-10] asymmetric tilt boundary in cubic conductors"], "method": "Landauer transmission at zero bias between two semi-infinite perfect crystals, from plane-wave PAW DFT in our DFT code, in r²SCAN, PBEsol and LAK (the meta-GGA of Lebeda, Aschebrock and Kümmel), all on one structure. The junction's potential comes from a slab of 244 atoms, with about 15 Å or more of each crystal, k-points that span 38 Å or more, a Gaussian smearing of 0.1 eV and no search for lower electronic states. The program then solved that slab again with Fermi–Dirac occupations at 300 K, on k-points that it chose for an error of 1% in the resistance (136 inequivalent ones in r²SCAN, where the table of runs counts the first run's). Each crystal's potential comes from a bulk run of its own. The plane waves fade out smoothly around 480 eV in r²SCAN, 360 eV in PBEsol and 570 eV in LAK. The conductance per area, G, is averaged over the electrons' energies at 300 K, with the atoms at rest, and is summed over 304 inequivalent k-points in r²SCAN, which the program refined. With G₁ and G₂ the perfect crystals' ballistic conductances, the specific resistance is 1/G − (1/G₁ + 1/G₂)/2, a formula that takes the arriving electrons' directions to be randomised. 1 fΩ m² is 10⁻¹⁵ Ω m².", "structure_found_by": "The clean boundary is flat, ordered and at 0 K. 3,310 trials on interatomic potentials, ranked by the learned potential PET-MAD, proposed its forms, at the crystal's own composition. r²SCAN relaxed the best in a periodic bicrystal, whose boundaries are about 13 Å apart, and this is the lowest that ended soundly, or the simplest that ties with it. It was then set between two perfect crystals at r²SCAN's lattice, which were held at the offset of that bicrystal's grains, and r²SCAN relaxed the 19 Å between them again, in a slab with about 7 Å or more of each.", "tests": "On 15 ordered grain boundaries in 11 conductors, 25 Å of each crystal in the slab changed the resistance by at most 0.5%. Relaxing a region about 10 Å thicker around each of those boundaries changed its resistance by at most 2%. As a second code, SIESTA with TBtrans repeated 200 of our smaller ordered boundaries in PBEsol, on the same structures and by the same formula. Of those, 95 had a guest, and 183 were drawn at random. It gave no result on 2 more. Our DFT code's whole resistance differed from SIESTA's by a median 1.3%, and by at most 20%.", "lab_check": "We found no usable measurement of the resistance of a boundary or fault in such a compound. On elemental metals' clean boundaries this method missed its lab check, as in earlier studies, since real polycrystals resisted up to several times as much.", "doubts": ["Some of these results are doubtful; see the notes after them."], "results": {"r²SCAN": {"specific_resistance_fOhm_m2": 0.708, "conductance_per_fOhm_m2": 0.5896, "perfect_crystal's_ballistic_conductance_per_fOhm_m2": {"lower grain": 1.04, "upper grain": 0.986}, "percent_of_channels_reflected": {"lower grain": 43.3, "upper grain": 40.2}, "percent_that_must_reflect_for_want_of_a_channel_at_the_same_wavevector_of_this_cell": {"lower grain": 17.0, "upper grain": 13.0}, "program's_estimate_of_the_k_sum's_error_in_the_conductance_percent": 0.7}, "PBEsol": {"specific_resistance_fOhm_m2": 0.68, "conductance_per_fOhm_m2": 0.6014, "perfect_crystal's_ballistic_conductance_per_fOhm_m2": {"lower grain": 1.04, "upper grain": 0.993}, "percent_of_channels_reflected": {"lower grain": 42.4, "upper grain": 39.4}, "percent_that_must_reflect_for_want_of_a_channel_at_the_same_wavevector_of_this_cell": {"lower grain": 17.0, "upper grain": 13.0}, "program's_estimate_of_the_k_sum's_error_in_the_conductance_percent": 0.8}, "LAK": {"specific_resistance_fOhm_m2": 0.744, "conductance_per_fOhm_m2": 0.5767, "perfect_crystal's_ballistic_conductance_per_fOhm_m2": {"lower grain": 1.04, "upper grain": 0.983}, "percent_of_channels_reflected": {"lower grain": 44.5, "upper grain": 41.3}, "percent_that_must_reflect_for_want_of_a_channel_at_the_same_wavevector_of_this_cell": {"lower grain": 17.0, "upper grain": 13.0}, "program's_estimate_of_the_k_sum's_error_in_the_conductance_percent": 0.7}}, "range_across_methods_as_percent_of_their_mean": 9.0, "resistivity_that_one_such_boundary_across_a_line_every_10_nm_would_add_uOhm_cm": {"r²SCAN": 7.08, "PBEsol": 6.8, "LAK": 7.44}, "copper_calculated_likewise": {"boundary": "Σ5 (210)[001] symmetric tilt boundary", "specific_resistance_fOhm_m2": {"r²SCAN": 0.142, "PBEsol": 0.14, "LAK": 0.146}, "this_boundary's_over_that": {"r²SCAN": 5.0, "PBEsol": 4.9, "LAK": 5.1}}, "the_boundary": {"about": "In r²SCAN, for the clean boundary in the periodic bicrystal. A bond joins unlike atoms within 3.1 Å. An atom is disturbed if its neighbours lie, as a root mean square, over a tenth of the shortest bond from their places in either grain.", "lattice_constants_A": [2.864, 2.864, 2.864], "energy_J_m2": 0.751, "excess_volume_A3_per_A2": 0.28, "repeat's_area_A2": 58.6, "the_boundary's_plane_is": "no mirror or glide plane", "disturbed_atoms_per_nm2": 42.7, "net_bonds_missing_per_nm2": 13.7, "shortest_distances_A": {"bicrystal": {"Al–Al": 2.59, "Al–Ni": 2.33, "Ni–Ni": 2.4}, "bulk": {"Al–Al": 2.86, "Al–Ni": 2.48, "Ni–Ni": 2.86}}}, "its_electrons": {"method": "r²SCAN", "percent_reflected_at_0.15_eV_below_the_Fermi_level_at_it_and_0.15_eV_above": [42, 42, 42]}, "structure": {"repeat_in_the_plane_A": [[4.05, 0.0, 0.0], [-2.025, 14.4613, 0.0]], "lower_crystal": {"fills_the_heights_below_A": 3.056, "vectors_A": [[4.05, 0.0, 0.0], [2.025, 14.4613, 0.0], [0.0, 2.8355, 0.401]], "atoms_A": [["Ni", 0.0, 14.461, 6.164], ["Al", 0.0, 12.76, 7.968]]}, "atoms_between_A": [["Al", 0.0, 7.656, 3.157], ["Ni", 2.025, 9.075, 3.354], ["Al", 0.0, 10.49, 3.56], ["Ni", 2.025, 11.911, 3.761], ["Al", 0.0, 13.328, 3.955], ["Ni", 0.0, 0.282, 4.164], ["Al", 2.025, 1.703, 4.359], ["Ni", 0.0, 3.122, 4.553], ["Al", 2.025, 4.536, 4.761], ["Ni", 0.0, 5.956, 4.96], ["Al", 2.025, 7.371, 5.157], ["Ni", 0.0, 8.784, 5.364], ["Al", 2.025, 10.205, 5.564], ["Ni", 0.0, 11.63, 5.757], ["Al", 2.025, 13.048, 5.977], ["Ni", 2.025, -0.002, 6.16], ["Al", 0.0, 1.425, 6.361], ["Ni", 2.025, 2.842, 6.563], ["Al", 0.0, 4.249, 6.773], ["Ni", 2.025, 5.678, 6.956], ["Al", 0.0, 7.078, 7.188], ["Ni", 2.025, 8.48, 7.363], ["Al", 0.0, 9.916, 7.553], ["Ni", 2.025, 11.337, 7.771], ["Al", 0.0, 12.761, 7.964], ["Ni", 2.025, 14.215, 8.196], ["Al", 2.025, 1.142, 8.34], ["Ni", 0.0, 2.52, 8.611], ["Al", 2.025, 3.98, 8.737], ["Ni", 0.0, 5.362, 9.001], ["Al", 2.025, 6.788, 9.186], ["Ni", 0.0, 8.244, 9.399], ["Al", 2.025, 9.64, 9.542], ["Ni", 0.0, 11.024, 9.754], ["Al", 2.025, 12.53, 9.957], ["Ni", 0.0, 13.949, 10.081], ["Ni", 2.025, 2.315, 10.446], ["Al", 0.0, 0.829, 10.606], ["Al", 0.0, 3.621, 10.822], ["Ni", 2.025, 5.0, 10.977], ["Al", 0.0, 6.565, 11.166], ["Ni", 2.025, 8.005, 11.291], ["Ni", 2.025, 10.831, 11.635], ["Al", 0.0, 9.35, 11.806], ["Al", 0.0, 12.192, 11.827], ["Ni", 2.025, 0.665, 12.234], ["Ni", 2.025, 13.399, 12.42], ["Ni", 0.0, 4.885, 12.843], ["Al", 2.025, 3.206, 12.912], ["Al", 2.025, 6.2, 13.032], ["Ni", 2.025, 9.144, 13.427], ["Al", 0.0, 1.137, 13.453], ["Ni", 0.0, 7.433, 13.617], ["Al", 0.0, 13.592, 14.008], ["Al", 2.025, 11.544, 14.076], ["Ni", 0.0, 3.23, 14.584], ["Al", 0.0, 9.635, 14.666], ["Ni", 2.025, 1.446, 14.832], ["Al", 2.025, 7.631, 15.206], ["Al", 0.0, 5.61, 15.283], ["Ni", 2.025, 13.798, 15.3], ["Ni", 0.0, 11.861, 15.703], ["Al", 2.025, 3.693, 15.817], ["Ni", 2.025, 9.945, 16.026], ["Al", 0.0, 1.615, 16.301], ["Ni", 0.0, 7.847, 16.505], ["Al", 0.0, 14.147, 16.694], ["Ni", 2.025, 5.899, 16.9], ["Al", 2.025, 12.148, 17.081], ["Ni", 0.0, 3.964, 17.211], ["Al", 0.0, 10.149, 17.475], ["Ni", 2.025, 1.957, 17.648], ["Al", 2.025, 8.197, 17.89], ["Ni", 2.025, 14.402, 18.095], ["Al", 0.0, 6.186, 18.275], ["Ni", 0.0, 12.431, 18.479], ["Al", 2.025, 4.199, 18.67], ["Ni", 2.025, 10.455, 18.869], ["Al", 0.0, 2.235, 19.061], ["Ni", 0.0, 8.459, 19.281], ["Al", 2.025, 0.251, 19.478], ["Ni", 2.025, 6.47, 19.669], ["Al", 2.025, 12.711, 19.893], ["Ni", 0.0, 4.491, 20.068], ["Al", 0.0, 10.73, 20.282], ["Ni", 2.025, 2.513, 20.487], ["Al", 2.025, 8.751, 20.681], ["Ni", 0.0, 0.529, 20.885], ["Al", 0.0, 6.76, 21.082], ["Ni", 0.0, 13.004, 21.287], ["Al", 2.025, 4.778, 21.48], ["Ni", 2.025, 11.018, 21.709], ["Al", 0.0, 2.797, 21.881], ["Ni", 0.0, 9.029, 22.085]], "upper_crystal": {"fills_the_heights_above_A": 22.186, "vectors_A": [[-4.05, 0.0, 0.0], [-2.025, -14.4613, 0.0], [-2.025, -1.9849, 0.401]], "atoms_A": [["Ni", 2.025, 18.389, 17.274], ["Al", 2.025, 16.688, 19.079]]}}, "notes_on_the_results": {"doubts": ["Few or none of the search's random starts led straight to this form, so a lower one may well exist."]}, "run_times": ["r²SCAN relaxation between two leads, in our DFT code (164 atoms): 12 s on one H200.", "r²SCAN transmission in our DFT code (244 atoms): 680 s on one H200.", "PBEsol transmission in our DFT code (244 atoms): 515 s on one H200.", "LAK transmission in our DFT code (244 atoms): 1,724 s on one H200."]}